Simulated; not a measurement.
{"formula": "CuScSnS4", "space_group": "Imma", "property": "relaxed structure and formation energy", "method": {"name": "r²SCAN", "program": "dft", "known_error": "On compounds other than oxides and halides in our tests, it missed measured formation enthalpies by 0.06 eV per atom and volumes by 1.6% on average. Its competing phases and elements may have used one too. Put on one zero, their energies agreed within 0.13 meV per atom in nine of ten, but about one magnetic run in fifty ended in another state."}, "notes": ["A learned potential took the relaxation's first steps, and DFT finished it. No distortion of lower symmetry was looked for, except any that an order of spins or orbitals brings, so the crystal may be unstable against one.", "The values with spin–orbit coupling rest on a further run, with no atom moved. All the others leave it out.", "The hull is built from a list of measured and predicted phases of these elements, in the same method. Most of those were relaxed by a learned potential and then loosely by DFT, which in a few left the potential's cell as it was.", "In our tests the cohesive energies of 22 transition metals missed by 0.4 eV per atom on average, and a compound carries its elements' errors in proportion.", "A label such as S1 counts that element's sites, in the structure's order.", "The formation energy is relative to fcc Cu, hcp Sc (ferromagnetic in r²SCAN, unlike the real metal; the moments lower that metal by about 40 meV per Sc atom), grey Sn and orthorhombic S₈.", "Our list of phases has no other structure of this formula, so none was compared.", "r²SCAN puts Cu's and Ag's filled d levels too high, so such a compound's gap is typically 0.6 to 1.1 eV too narrow, and can close."], "caution": "Some of these results are doubtful; see the notes after them.", "values": {"formation_energy_eV_per_atom": -1.076, "energy_above_hull_meV_per_atom": 3, "cohesive_energy_eV_per_atom": 4.36, "band_gap_eV": 0.23, "gap_is_direct": true, "least_direct_gap_eV": 0.23, "density_g_per_cm3": 4.14, "volume_Å3_per_atom": 20.39, "magnetic_order": "none", "formation_energy_with_spin_orbit_eV_per_atom": -1.073, "band_gap_with_spin_orbit_eV": 0.23, "least_direct_gap_with_spin_orbit_eV": 0.23, "dimensions_of_bonding": 3, "is_polar": false, "nearest_neighbours_Å": {"Cu–S": 2.3, "Sc–S": 2.57, "Sn–S": 2.57}, "neighbours": {"Cu": "4 S (2 at 2.30 and 2 at 2.33 Å) [CuS₄ tetrahedron, angles 106 to 114°]", "Sc": "6 S (4 at 2.57 and 2 at 2.61 Å) [ScS₆ octahedron]", "Sn": "6 S (2 at 2.57 and 4 at 2.59 Å) [SnS₆ octahedron]", "S1": "1 Cu at 2.30 Å, 2 Sc at 2.57 Å and 1 Sn at 2.57 Å", "S2": "1 Cu at 2.33 Å, 2 Sn at 2.59 Å and 1 Sc at 2.61 Å"}, "shortest_distances_of_other_pairs_Å": {"Sc–Sc": 3.67, "Sc–Sn": 3.7, "Sn–Sn": 3.72}, "lowest_mixture_of_other_formulas": [{"formula": "Cu3SnS4", "space_group": "I-42m", "share_of_atoms": 0.381, "formation_energy_eV_per_atom": -0.435, "structure_is_from": "Alexandria"}, {"formula": "Sc2S3", "space_group": "Fddd", "share_of_atoms": 0.357, "formation_energy_eV_per_atom": -2.197, "structure_is_from": "the Materials Project"}, {"formula": "SnS2", "space_group": "P-3m1", "share_of_atoms": 0.143, "formation_energy_eV_per_atom": -0.492, "structure_is_from": "the Materials Project"}, {"formula": "Sn2S3", "space_group": "Pnma", "share_of_atoms": 0.119, "formation_energy_eV_per_atom": -0.491, "structure_is_from": "the Materials Project"}], "energy_above_that_mixture_meV_per_atom": 3}, "structure": {"cell": {"a": 7.334, "b": 7.448, "c": 10.45}, "sites": [["Cu", "4e", 0, 0.25, 0.6342], ["Sc", "4c", 0.25, 0.25, 0.25], ["Sn", "4a", 0, 0, 0], ["S", "8h", 0, 0.0084, 0.2461], ["S", "8i", 0.2463, 0.25, 0.0006]], "relaxed_in": "r²SCAN", "before_relaxation": {"source": "a calculated one from the Alexandria database", "space_group": "Imma", "cell": {"a": 7.372, "b": 7.51, "c": 10.529}, "sites": [["Cu", "4e", 0, 0.25, 0.6344], ["Sc", "4c", 0.25, 0.25, 0.25], ["Sn", "4a", 0, 0, 0], ["S", "8h", 0, 0.0095, 0.247], ["S", "8i", 0.2475, 0.25, 0.0014]]}}, "notes_on_the_results": {"notes": ["With a gap as narrow as this crystal's, r²SCAN can put the wrong valley lowest, as it does in Ge.", "Through its 4 S, Cu shares corners with 6 Sc and 6 Sn. Through its 6 S, Sc shares edges with 2 Sc and 4 Sn, and corners with 6 Cu. Through its 6 S, Sn shares edges with 4 Sc and 2 Sn, and corners with 6 Cu.", "The relaxed crystal is itself among the listed phases, one from Alexandria.", "No moments survive from a start with parallel spins.", "The band gap is direct, at Γ.", "Spin–orbit coupling changes the gap by at most a third, and on average narrows the direct gaps by under a third of the least one, so the bands are taken not to be inverted by it."]}, "run_times": {"relaxation_and_ground_state": ["The learned potential PET-MAD, first guess at the structure, which DFT may not use (14 atoms): 12 s on 4 vCPUs (AMD EPYC).", "r²SCAN single point, 6 runs (14 atoms): from 8 s (48 k-points) to 17 s (128 k-points) on 4 vCPUs (AMD EPYC), summing to 75 s.", "r²SCAN relaxation (14 atoms, 72 k-points, 5 steps): 8 s on 16 vCPUs (AMD EPYC).", "r²SCAN single point with band energies (14 atoms, 72 k-points, bands at 91 k-points): 11 s on 16 vCPUs (AMD EPYC).", "r²SCAN single point with band energies, 2 runs (14 atoms, 72 k-points, bands at 4 k-points): 9 to 14 s each on 4 vCPUs (AMD EPYC).", "r²SCAN+SOC single point with band energies, 2 runs (14 atoms, 48 k-points): 13 s (bands at 9 k-points) and 16 s (with a search for the band edges over many further k-points) on 16 vCPUs (AMD EPYC).", "Together these used 20 vCPU-minutes."]}}